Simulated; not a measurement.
{"formula": "Rh2Sn", "space_group": "Pnma", "property": "phonon-limited electrical resistivity", "method": {"name": "An attempt at harmonic phonons and their coupling to the electrons by linear response in r²SCAN, without spin–orbit coupling, and then at the Boltzmann equation, whose result our own script scales to the converged plasma energy", "program": "dft", "known_error": "In our tests it gave 0.35 to 1.6 times the measured resistivities of 37 compounds, and typically 0.85 times."}, "notes": ["The DFT code relaxed the crystal again in r²SCAN, where its volume is the same. Linear response gave its harmonic phonons and their coupling to the electrons, on a mesh that stands for a supercell 12 Å wide. The electrons' smearing of 0.4 eV, with which the phonons were calculated, can hide a weak charge-density wave. For the sums over the Fermi surface, the phonons and their coupling were interpolated onto a much denser mesh."], "caution": "Some of these results are doubtful; see the notes after them.", "values": {"resistivity_300K_microohm_cm": null}, "structure": {"cell": {"a": 5.544, "b": 4.235, "c": 8.04}, "sites": [["Rh", "4c", 0.0463, 0.25, 0.2245], ["Rh", "4c", 0.1689, 0.25, 0.5694], ["Sn", "4c", 0.1907, 0.25, 0.8988]], "relaxed_in": "r²SCAN", "starting_structure": "a measured one from the Crystallography Open Database"}, "ground_state": {"method": "r²SCAN", "program": "dft", "energy_above_hull_meV_per_atom": 0, "magnetic_order": "ferromagnetic", "kind_of_order_is_decided_in_this_method": false}, "notes_on_the_results": {"notes": ["No value is given. The ground state has moments, which a run in PBEsol didn't keep, and this calculation is of the crystal without them.", "The run for the linear response has 2.5 times as many states at the Fermi level as the ground state's, so its coupling could be that of another state. Relaxed again, its volume is the same. The run's numbers follow all the same. They may be far off.", "By the Boltzmann equation, phonons give a perfect crystal 101 μΩ cm at 300 K, as the inverse of its mean conductivity. It is 125 along a, 140 along b and 69.2 along c.", "Carriers, in r²SCAN: a plasma energy of 2.47 eV, 1.38 states per eV per atom at the Fermi level, and a root mean square speed of 0.16 × 10⁶ m/s. The plasma energy is a root mean square over directions. It is 2.37 along a, 2.08 along b and 2.89 along c. The density of states is averaged over much less than 0.1 eV, and a mean over that range differs from it.", "Scattering: λ = 0.82, and λ_tr = 0.77 with each collision counted by how much it turns the current. Half of λ_tr comes from phonons under 14.1 meV. The lifetime, by Drude's formula, is 7.89 fs.", "In μΩ cm, the resistivity is 1207 λ_tr over the square of the plasma energy in eV, times 0.97 for how fully 300 K excites the phonons, and times 0.69 for the rest: the current favours the states that scatter least, and the bands change within kT of the Fermi level. With only the temperature and the phonons' excitation changed, as in Ziman's formula, it rises by 0.353% per K at 300 K, and falls to 18.3 μΩ cm at 77 K, where that formula errs high. Half of the resistivity at 77 K comes from phonons under 11.9 meV.", "The mean free path, weighted by the current, is 3.36 nm. A square wire 8 nm wide along c, the best of three directions at right angles, would have 88.1 μΩ cm, if its walls scatter every electron diffusely. Wires in other directions may differ: in our two tests on cubic metals, they gave up to 7% more in NiAl, and about twice as much in ReO₃.", "By Drude's formula, the resistivity is scaled from the plasma energy on the Fermi surface's mesh to the converged one. The mean free path isn't scaled, and its change with the mesh isn't given. With an eighth of the points on the mesh for the Fermi surface, the resistivity comes out within 1%, and the wire's differs by under 1%. The density of states on the mesh for the Fermi surface is 7% above the converged one, so λ is probably about as much too high. The figure that is given for the states at the Fermi level is the converged one, and not the mesh's. There were 2 runs, in which the phonons' mesh, the k-points and the Fermi surface's mesh stood for supercells of the following widths. At 12, 35 and 93 Å, the Fermi surface wasn't well resolved, and λ was 0.82. The run at 12, 35 and 140 Å gave this result. The phonons' own mesh wasn't refined. At q = (0, 0, 0.5), q = (0, 0.5, 0.5), q = (0.5, 0, 0.5) and q = (0.5, 0.5, 0.5) in the reciprocal axes of the cell that is given, where a distortion would double the primitive cell, the phonons are merely interpolated, so an instability there could be missed.", "The Fermi level lies on a narrow peak, where the density of states is 92% above its mean over about 0.2 eV either way. The smeared phonons don't feel that peak, and scattering would wash it out, so λ may be too high. Spin fluctuations are left out, and if they are strong here they would add to the resistivity.", "The remaining notes are on the crystal's structure and ground state.", "The magnetic order is undecided, since the lowest states are too close to rank with confidence. DFT often gives a metal weak moments that the real one lacks, so this one's may not be real."]}, "run_times": {"this_property": ["r²SCAN single point (12 atoms, 48 k-points): 8 s on 4 vCPUs (AMD EPYC).", "r²SCAN single point (12 atoms, 490 k-points): 12 s on 16 vCPUs (AMD EPYC).", "r²SCAN relaxation (12 atoms, 210 k-points, 5 steps): 12 s on 16 vCPUs (AMD EPYC).", "r²SCAN DFPT electron–phonon coupling with its ground state, Boltzmann resistivity and Eliashberg equations, 2 runs (12 atoms, 216 k-points, 8-point q-mesh): 30 min (4,096-point fine k- and q-mesh) and 43 min (13,824-point fine k- and q-mesh) on 60 vCPUs (AMD EPYC).", "Together these used 73 vCPU-hours."]}}